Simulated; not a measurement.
{"formula": "C14H24Br3CoN4", "space_group": "P-1", "property": "refractive index and optical absorption", "method": {"name": "r²SCAN+rVV10 by independent particles, moved to HSE06's gap, without excitons, local fields, phonons or spin–orbit coupling", "program": "dft", "known_error": "In our tests on three crystals of molecules or rare-gas atoms the refractive index was 6 to 9% too high, partly because their relaxed cells are denser than the measured ones."}, "notes": ["The onsets rest on HSE06's gap, which is too narrow in such crystals, and leave out excitons, which lower a real edge and so take back much of that error, or reverse it. In our two tests, that gap lay 0.3 and 0.4 eV above the measured edge of absorption.", "Coordinates of k are in the reciprocal axes of the conventional cell."], "caution": "Some of these results are doubtful; see the notes after them.", "structure": {"cell": {"a": 7.298, "b": 7.419, "c": 8.063, "alpha": 83.3, "beta": 83.36, "gamma": 87.25}, "sites": [["N", "2i", 0.0677, 0.8186, 0.8517], ["N", "2i", 0.1852, 0.9412, 0.1487], ["H", "2i", 0.0263, 0.7326, 0.4908], ["H", "2i", 0.0582, 0.5551, 0.6527], ["H", "2i", 0.1673, 0.3708, 0.3979], ["H", "2i", 0.1711, 0.5626, 0.9352], ["H", "2i", 0.2269, 0.0351, 0.524], ["H", "2i", 0.2365, 0.6652, 0.1995], ["H", "2i", 0.2813, 0.6568, 0.7411], ["H", "2i", 0.3922, 0.9017, 0.4079], ["H", "2i", 0.3974, 0.1447, 0.3875], ["H", "2i", 0.4261, 0.8845, 0.8882], ["H", "2i", 0.43, 0.7964, 0.2032], ["H", "2i", 0.4878, 0.6572, 0.9527], ["Co", "1a", 0, 0, 0], ["C", "2i", 0.029, 0.3273, 0.3836], ["C", "2i", 0.0413, 0.19, 0.2624], ["C", "2i", 0.1855, 0.0451, 0.2666], ["C", "2i", 0.2234, 0.6894, 0.8659], ["C", "2i", 0.3086, 0.0272, 0.4021], ["C", "2i", 0.3106, 0.7841, 0.1366], ["C", "2i", 0.3731, 0.7576, 0.9551], ["Br", "1h", 0.5, 0.5, 0.5], ["Br", "2i", 0.1929, 0.2119, 0.8228]], "relaxed_in": "r²SCAN+rVV10", "starting_structure": "a measured one from the Crystallography Open Database"}, "values": {"refractive_index_at_long_wavelengths": 1.93, "electronic_permittivity": 3.73, "refractive_index_at_589_nm": 2.12, "refractive_index_at_589_nm_by_polarisation": {"at 41° from a": 1.94, "at 28° from c": 2.11, "at 53° from b": 2.29}, "birefringence_at_long_wavelengths": 0.117, "birefringence_at_589_nm": 0.35, "abbe_number": null, "onset_of_direct_absorption_at_1_per_μm_eV": 2.56, "onset_above_band_gap_eV": 0.11, "onset_of_direct_absorption_at_10_per_μm_eV": 2.64, "direct_absorption_at_589_nm_per_μm": 0, "efficiency_of_an_ideal_solar_cell_0.5_μm_thick_by_direct_absorption_percent": 10.4}, "ground_state": {"method": "r²SCAN+rVV10", "program": "dft", "energy_above_hull_meV_per_atom": 146, "magnetic_order": "none"}, "notes_on_the_results": {"notes": ["Every transition is moved up by 0.74 eV, which makes the least direct gap 2.56 eV, as in HSE06. The band gap in HSE06 is 2.45 eV, and without phonons nothing is absorbed between the two.", "The transition across r²SCAN+rVV10's least direct gap, at a point near k = (−0.03, 0.37, 0.25), is weak: its Kane energy 2|p|²/m is 0.17 eV, as a mean over polarisations. The first transition at that point whose mean Kane energy is 1 eV or more lies 2.05 eV higher. But absorption is strong just above that gap, so the transition across the least direct gap doesn't describe the edge.", "The polarisations' onsets lie close together: their spread, from where one reaches 1 per μm to where all do, is 0.05 eV.", "Up to 10 eV, the mean ε₂, smoothed by 0.1 eV, has 7 peaks, of which the lowest in energy and the most prominent are 4.5 at 2.8 eV, 1.9 at 4.2 eV, 3.9 at 4.7 eV and 2.4 at 7.0 eV.", "The mean index rises by 0.5361 from 656 to 486 nm, for an Abbe number of 2.1, which doesn't count, since the crystal absorbs at or near those wavelengths.", "Sunlight (AM1.5G) offers 6.8 mA/cm² above the band gap of 2.45 eV, of which a film 500 nm thick on a mirror, with no reflection at its front, absorbs 5.3 by direct transitions. With only the radiative loss of a perfect absorber with that gap, a film's efficiency would be 10.4%.", "Spin–orbit coupling, which is left out, narrows the band gap by 0.07 eV, and may move the onsets by as much.", "If this gap lies between the filled and the empty d levels of Co, HSE06 may overstate it, since in pyrite it sets such levels over 1 eV farther apart than GW does (Zhang and Jiang, 2021, Front. Chem. 9, 747972). The onsets would then be too high, and the index too low.", "The remaining notes are on the crystal's structure and ground state.", "In our tests on crystals of molecules, so narrow a gap in r²SCAN+rVV10 was typically 40 to 50% narrower than HSE06's."]}, "run_times": {"this_property": ["HSE06 single point with band energies (46 atoms, 24 k-points, bands at 6 k-points): 27 s on 32 vCPUs (AMD EPYC).", "r²SCAN+rVV10 single point with independent-particle optics (46 atoms, 48 k-points, 182 bands, k·p interpolation between the k-points): 46 s on 16 vCPUs (AMD EPYC).", "r²SCAN+rVV10 single point with independent-particle optics (46 atoms, 48 k-points, 1 k-point for the optics, 64 empty bands): 27 s on 16 vCPUs (AMD EPYC).", "Together these used 34 vCPU-minutes."]}}